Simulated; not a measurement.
{"formula": "KTl4Np3O12", "space_group": "I4/mmm", "property": "magnetic ordering temperature, exchange couplings and magnons", "method": {"name": "r²SCAN+U (U = 1 eV on Np) fit to collinear orders' energies, with a classical Monte Carlo", "program": "The DFT code and UppASD 6.0.2", "known_error": "Our tests had too few crystals with such spins to give its error."}, "notes": ["These values belong to the calculated collinear order, which may well not be the real one, and another order would have others.", "The couplings are from the energies of collinear orders, with the relaxed crystal held. 13 runs were made, in cells of up to 40 atoms. The k-meshes have 18 to 27 points.", "The Curie–Weiss temperature is much rougher than an ordering temperature, and can have the wrong sign where couplings compete.", "With the same couplings, quantum spins S would have mean-field and Curie–Weiss temperatures (S + 1)/S times as large as these classical ones.", "With a U the couplings and magnons may still be too strong. Classical spins order too low, which can hide that in the temperature.", "An element's sites are numbered as they come in the structure.", "The remaining notes are on the crystal's structure and ground state.", "The ground state's moments on neptunium are the spins alone, without the orbital moments that spin–orbit coupling brings. The real moments on neptunium, and their order, may be quite different, or they may vanish.", "With spin–orbit coupling a gap in r²SCAN+U is usually too narrow, so it needn't be nearer the real one than the gap without.", "r²SCAN+U can choose the wrong magnetic order, or give one to a crystal that really has none.", "With a U, an order of the f orbitals can distort a crystal far more than it really does."], "caution": "Some of these results are doubtful; see the notes after them.", "structure": {"cell": {"a": 8.769, "c": 8.759}, "sites": [["K", "2a", 0, 0, 0], ["Tl", "8f", 0.25, 0.25, 0.25], ["Np", "2b", 0, 0, 0.5], ["Np", "4c", 0, 0.5, 0], ["O", "4d", 0, 0.5, 0.25], ["O", "4e", 0, 0, 0.2897], ["O", "8i", 0.2898, 0, 0], ["O", "8j", 0.2577, 0.5, 0]], "relaxed_in": "r²SCAN+U (U = 1 eV on Np)", "starting_structure": "a calculated one from the Alexandria database"}, "values": {"neel_temperature_K": null}, "ground_state": {"method": "r²SCAN+U", "program": "dft", "energy_above_hull_meV_per_atom": 40, "magnetic_order": "antiferromagnetic"}, "notes_on_the_results": {"notes": ["Because of the f moments of Np, none of the figures below is given as a value.", "They are fitted to E = −Σ J e·e over pairs of unit vectors, so a positive J favours parallel spins. There are 6 couplings, out to 8.8 Å, which take in those of longer bonds. The fit misses the energies by 0.00 meV per spin, where those energies span 6.3 meV per spin. The spins are Np2 1.0 μB, by the orders' net moments. Spin–orbit coupling is left out, and the functional describes the f moments of Np badly, so what follows may be far from the truth.", "The chief couplings in meV, each with the first atom's number of such neighbours and how their spins lie: Np2–Np2 −3.10 (2 at 4.38 Å, opposed), −0.02 (4 at 6.20 Å, opposed), −0.01 (8 at 7.59 Å, parallel), −0.04 (2 at 8.77 Å, parallel), +0.03 (2 at 8.77 Å, parallel), −0.01 (2 at 8.77 Å, parallel).", "All of one atom's couplings add up to: Np2 +6.14 meV. In such a sum each counts as positive where it favours this order. In the model, parallel spins lie 6.3 meV per spin above this order, with the structure held.", "Cooled in UppASD, the model ends in another collinear order, 0.02 meV per spin below this order. That gain is 0.5% of the cooled state's energy. In that state the Np2–Np2 pairs at 6.20 Å that are opposed in this order have a mean cosine of +1.00, and the Np2–Np2 pairs at 7.59 Å that are parallel in this order have a mean cosine of −1.00.", "In a classical Monte Carlo (UppASD) the cooled state orders at 3.2 K, against 24 K in mean field. That state isn't the collinear order that was calculated. Its couplings of over a twentieth of the strongest join the spins only into chains. The Monte Carlo's figure then rests on what little holds the order together, and on the shape of the sample that was simulated, so it isn't given as a value. Whether and where the real crystal orders would also depend on quantum fluctuations and on the anisotropy, which is left out. The Curie–Weiss temperature is −25 K for these classical spins.", "The remaining notes are on the crystal's structure and ground state.", "The crystal's relaxation began in space group Im-3m with 20 atoms in the primitive cell, and didn't keep that symmetry."]}, "run_times": {"this_property": ["r²SCAN+U single point, 2 runs (20 atoms, 3×3×3 k-mesh, spin-polarised): 38 to 49 s each on 4 vCPUs (Intel Xeon).", "r²SCAN+U single point, 11 runs (40 atoms, spin-polarised): from 22 s (3×3×3 k-mesh) to 2.8 min (18 k-points) on 16 vCPUs, summing to 11 min.", "UppASD, classical Heisenberg Monte Carlo temperature scan with the model's ground state (2 spins and 20 couplings per cell, supercells of some thousands of spins): 31 s on 16 vCPUs (Intel Xeon).", "Together these used 3.1 vCPU-hours."]}}